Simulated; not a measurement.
{"formula": "ZnTaO3F", "space_group": "P-1", "property": "point defect", "of": {"defect": "Cl on O's site", "site": ["O", "2i", 0.212, 0.384, 0.9021]}, "method": {"name": "HSE06 supercell at one k-point, with the atoms held where r²SCAN left them after a search in PBEsol, and corrected for its size", "program": "VASP 6.6.1, with our DFT code for the band gap and the permittivities, and pydefect 0.10.1 for the correction"}, "notes": ["Charges from +1 to −1 were calculated, in a supercell of 72 atoms whose images lie 9.9 Å apart. There, at one mean-value k-point, away from Γ, VASP relaxed twelve defect structures with PBEsol, and then, with r²SCAN, the best at each charge that the defect held. A relaxation stops, often at its first step in the second functional, once it is predicted to gain under 4 meV more in the first or 8 meV in the second, and that gain is counted. One that runs out of steps may have up to 50 meV left. The size correction (after Kumagai and Oba) uses a static permittivity of 8.0 to 17.6 by axis. Of three sites it is on the one that is lowest at a charge of +1, by 0.40 and 1.97 eV in PBEsol. Its other charges were started only there, and on another site its levels may differ.", "Only the nearest neighbours are listed, so longer bonds may be left out.", "In such a compound of Ta, HSE06's gap may be too wide as well as too narrow, and the levels' depths err with it.", "The remaining notes are on the crystal's structure and ground state.", "In a wide-gap oxide of Ti, V, Nb, Ta, Mo or W, the gap in r²SCAN is typically 0 to 15% below the measured edge of absorption, by our tests."], "values": {"host_band_gap_eV": 5.98, "stable_charges": [1, 0], "transition_levels": [{"charges": "+1/0", "above_valence_band_eV": 4.88, "below_conduction_band_eV": 1.1}]}, "structure": {"cell": {"a": 3.788, "b": 6.655, "c": 6.503, "alpha": 69.05, "beta": 88.51, "gamma": 87.3}, "sites": [["Zn", "2i", 0.1253, 0.3488, 0.2076], ["Ta", "2i", 0.2494, 0.1603, 0.7856], ["O", "2i", 0.212, 0.384, 0.9021], ["O", "2i", 0.2431, 0.3097, 0.4955], ["O", "2i", 0.2504, 0.9191, 0.1417], ["F", "2i", 0.2679, 0.8665, 0.739]], "relaxed_in": "r²SCAN", "starting_structure": "a calculated one from the Open Quantum Materials Database"}, "ground_state": {"method": "r²SCAN", "program": "our DFT code", "energy_above_hull_meV_per_atom": 33, "magnetic_order": "none"}, "notes_on_the_results": {"notes": ["VASP then ran HSE06 on three of the defect's structures and on the perfect cell, with the atoms held. Those are the states that were stable in r²SCAN or might become so, and the hybrid hasn't tested any other charge. The valence-band top is the perfect cell's highest level, moved by r²SCAN's step from its k-point to the true top, and the gap of 6.0 eV is HSE06's by our DFT code. These values leave out spin–orbit coupling, which narrows the ground state's gap by 0.02 eV.", "As the Fermi level rises through the gap, the defect's charge goes from +1 to 0. (+1/0) lies 4.88 eV above the valence-band top and 1.10 eV below the conduction-band bottom. No negative state was found to be stable in the gap (though the crossing (0/−1) lies only 0.15 eV inside the conduction band).", "Counting from the valence-band top, the study from r²SCAN's energies, in the same gap, has (+1/0) at 4.87 eV; (0/−1) at 5.78 eV.", "At a charge of +1, it has 3 Zn at 2.30 to 2.77 Å and 1 Ta at 2.47 Å, where O had 1 Ta at 1.90 Å and 2 Zn at 1.94 to 2.06 Å, and lies 0.4 Å off the site. At a charge of 0, with one unpaired electron and 73% of the atoms' spin on one Ta, it has 3 Zn at 2.28 to 2.71 Å and 1 Ta at 2.48 Å, where O had 1 Ta at 1.90 Å and 2 Zn at 1.94 to 2.06 Å, and lies 0.4 Å off the site."], "on_the_method": {"known_error": "Twenty donors' levels were 0.13 eV from measured ones on average, but the eight deeper than 0.1 eV were 0.3 off and the worst 1.2."}}, "run_times": {"this_property": ["Our DFT code, r²SCAN single point (12 atoms, 54 k-points): 10 s on 4 vCPUs (AMD EPYC).", "Our DFT code, HSE06 single point with band energies (12 atoms, 45 k-points, bands at 8 k-points): 94 s on 16 vCPUs (AMD EPYC).", "Our DFT code, r²SCAN single point with band energies (12 atoms, 128 k-points, bands at 4 k-points): 14 s on 4 vCPUs (AMD EPYC).", "Our DFT code, r²SCAN DFPT Γ-point phonons, permittivity and Born charges with their ground state (12 atoms, 54 k-points, further k-points of its own for the field's response): 24 s on 16 vCPUs (AMD EPYC).", "pydefect, finite-size charge corrections, 14 runs: 2 to 4 s each on 4 vCPUs, summing to 36 s.", "Its runs, timed or not, include those on the perfect crystal, and the semilocal search for the defect's structures."]}}